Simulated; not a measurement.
{"formula": "BeZnSn2As4", "space_group": "I-4", "property": "Raman spectrum", "method": {"name": "harmonic modes at Γ, from force constants, Born charges and Raman tensors by perturbation theory in r²SCAN, with Placzek's formula for a powder's areas at 532 nm and 300 K, off resonance", "program": "The DFT code, with our own scripts for the modes, their symmetries and their areas", "known_error": "In our tests on 40 insulators, half of 110 measured Raman lines were met within 1.4%, and nine in ten within 7%; the line of largest area was the one that is measured strongest in 8 of 10 crystals (whose spectra we took from memory), and no efficiency was set against a measured one."}, "notes": ["Strongest means of largest area. Widths aren't calculated, and a narrow line may stand taller.", "Stability away from Γ wasn't calculated.", "The values leave out spin–orbit coupling.", "The remaining notes are on the crystal's structure and ground state.", "With spin–orbit coupling a gap in r²SCAN is usually too narrow, so it needn't be nearer the real one than the gap without."], "caution": "Some of these results are doubtful; see the notes after them.", "values": {"lines_allowed_by_symmetry": 15, "strongest_line_cm-1": 181, "strongest_line_percent_of_area": 21, "strongest_line_efficiency_1e-9_per_cm_per_sr": 12000, "total_efficiency_1e-9_per_cm_per_sr": 56000, "lines": [{"frequency_cm-1": 75, "symmetry": "E", "area_percent_of_strongest": 3, "kinetic_energy_and_motion": "Sn 48%, As 39%"}, {"frequency_cm-1": 90, "symmetry": "B", "area_percent_of_strongest": 2, "kinetic_energy_and_motion": "Zn 36%, Sn 33%, As 31%"}, {"frequency_cm-1": 109, "symmetry": "E", "area_percent_of_strongest": 37, "kinetic_energy_and_motion": "As 45%, Zn 29%, Sn 24%"}, {"frequency_cm-1": 109, "symmetry": "B", "area_percent_of_strongest": 29, "kinetic_energy_and_motion": "Sn 52%, As 42%"}, {"frequency_cm-1": 181, "symmetry": "A", "area_percent_of_strongest": 100, "kinetic_energy_and_motion": "As 100%"}, {"frequency_cm-1": 188, "symmetry": "A", "area_percent_of_strongest": 44, "kinetic_energy_and_motion": "As 100%"}, {"frequency_cm-1": 198, "symmetry": "E", "area_percent_of_strongest": 10, "kinetic_energy_and_motion": "As 38%, Zn 33%, Sn 26%"}, {"frequency_cm-1": 207, "symmetry": "A", "area_percent_of_strongest": 9, "kinetic_energy_and_motion": "As 100%"}, {"frequency_cm-1": 214, "symmetry": "B", "area_percent_of_strongest": 11, "kinetic_energy_and_motion": "As 42%, Sn 40%, Zn 17%"}, {"frequency_cm-1": 222, "symmetry": "E", "area_percent_of_strongest": 12, "kinetic_energy_and_motion": "As 63%, Sn 31%"}, {"frequency_cm-1": 226, "symmetry": "B", "area_percent_of_strongest": 40, "kinetic_energy_and_motion": "As 60%, Sn 27%"}, {"frequency_cm-1": 230, "symmetry": "E", "area_percent_of_strongest": 41, "kinetic_energy_and_motion": "As 59%, Sn 32%"}, {"frequency_cm-1": 243, "symmetry": "B", "area_percent_of_strongest": 7, "kinetic_energy_and_motion": "As 68%, Zn 22%"}, {"frequency_cm-1": 452, "symmetry": "E", "area_percent_of_strongest": 98, "kinetic_energy_and_motion": "Be 93%; stretches Be–As"}, {"frequency_cm-1": 497, "symmetry": "B", "area_percent_of_strongest": 23, "kinetic_energy_and_motion": "Be 93%; stretches Be–As"}], "optical_modes_by_where_symmetry_allows_them": {"Raman": "3A", "Raman and infrared": "6B + 6E"}, "mean_electronic_permittivity": 12.39}, "structure": {"cell": {"a": 5.73, "c": 11.554}, "sites": [["Be", "2a", 0, 0, 0], ["Zn", "2c", 0, 0.5, 0.25], ["Sn", "2b", 0, 0, 0.5], ["Sn", "2d", 0, 0.5, 0.75], ["As", "8g", 0.2119, 0.2362, 0.1197]], "relaxed_in": "r²SCAN", "starting_structure": "a calculated one from the Open Quantum Materials Database"}, "ground_state": {"method": "r²SCAN", "program": "dft", "energy_above_hull_meV_per_atom": 5, "magnetic_order": "none"}, "notes_on_the_results": {"notes": ["The line at 452 cm⁻¹ is 98% as strong as the strongest, so a small error could make them change places.", "With a least direct gap of only 0.80 eV in r²SCAN, the Raman strengths are rough, and in our test a gap of 1.2 eV gave ZnO the wrong strongest line. They grow fast as a gap narrows, so any error in the gap shows in them, and a laser of 2.33 eV that is near the real gap, or above it, gives other strengths, by resonance.", "Polar modes are given at their transverse frequencies, with only the Raman area that is scattered within about 15 cm⁻¹ of those. Their longitudinal and oblique waves scatter at other frequencies, up to 502 cm⁻¹, and are left out of the lines, the total and the shares.", "The remaining notes are on the crystal's structure and ground state.", "At its size, the gap in r²SCAN is typically 20 to 40% too narrow, by our tests, and can be under half the real one."]}, "run_times": {"this_property": ["r²SCAN DFPT Γ-point phonons, permittivity and Born charges with their ground state (8 atoms, 200 k-points, further k-points of its own for the field's response): 5.3 min on 4 vCPUs (Intel Xeon 6975P-C).", "r²SCAN DFPT Raman tensors and χ⁽²⁾ with their ground state (8 atoms, 4×4×4 k-mesh, 9×9×9 k-mesh for the density and further k-points of its own for the field's response): 21 min on 16 vCPUs (AMD EPYC).", "Together these used 6.0 vCPU-hours."]}}